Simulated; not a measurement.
{"formula": "MgNi2IrB", "space_group": "P4/mmm", "property": "relaxed structure and formation energy", "method": {"name": "r²SCAN", "program": "dft", "known_error": "On alloys and other crystals with few anions or none in our tests, it missed measured formation enthalpies by 0.05 eV per atom and volumes by 1.5% on average. Its competing phases and elements may have used any of our builds. Put on one zero, their energies agreed within 0.13 meV per atom in nine of ten, but about one magnetic run in fifty ended in another state."}, "notes": ["A learned potential took the relaxation's first steps, and DFT finished it. No distortion of lower symmetry was looked for, except any that an order of spins or orbitals brings, so the crystal may be unstable against one.", "The values with spin–orbit coupling rest on a further run, with no atom moved. All the others leave it out.", "The hull is built from a list of measured and predicted phases of these elements, in the same method. Most of those were relaxed by a learned potential and then loosely by DFT, which in a few left the potential's cell as it was.", "In our tests the cohesive energies of 22 transition metals missed by 0.4 eV per atom on average, and a compound carries its elements' errors in proportion.", "The states at the Fermi level are averaged over about 0.1 eV.", "Our list of phases has no other structure of this formula, so none was compared."], "structure": {"cell": {"a": 3.866, "c": 4.025}, "sites": [["Mg", "1a", 0, 0, 0], ["Ni", "2e", 0, 0.5, 0.5], ["Ir", "1c", 0.5, 0.5, 0], ["B", "1d", 0.5, 0.5, 0.5]], "relaxed_in": "r²SCAN", "before_relaxation": {"source": "a calculated one from the Alexandria database", "space_group": "P4/mmm", "cell": {"a": 3.902, "c": 4.064}, "sites": [["Mg", "1a", 0, 0, 0], ["Ni", "2e", 0, 0.5, 0.5], ["Ir", "1c", 0.5, 0.5, 0], ["B", "1d", 0.5, 0.5, 0.5]]}}, "values": {"formation_energy_eV_per_atom": -0.331, "energy_above_hull_meV_per_atom": 56, "cohesive_energy_eV_per_atom": 5.2, "band_gap_eV": 0.0, "states_at_fermi_level_per_eV_per_atom": 0.1, "unenhanced_sommerfeld_coefficient_mJ_per_K2_per_mol_of_atoms": 0.24, "density_g_per_cm3": 9.51, "volume_Å3_per_atom": 12.03, "magnetic_order": "none", "formation_energy_with_spin_orbit_eV_per_atom": -0.322, "band_gap_with_spin_orbit_eV": 0.0, "states_at_fermi_level_with_spin_orbit_per_eV_per_atom": 0.11, "dimensions_of_bonding": 3, "is_polar": false, "nearest_neighbours_Å": {"Ni–B": 1.93, "Ir–B": 2.01, "Mg–Ir": 2.73}, "neighbours": {"Mg": "4 Ir at 2.73 Å and 8 Ni at 2.79 Å [cuboctahedron]", "Ni": "2 B at 1.93 Å (180° apart), 4 Ni at 2.73 Å, 4 Mg at 2.79 Å and 4 Ir at 2.79 Å", "Ir": "2 B at 2.01 Å (180° apart), 4 Mg at 2.73 Å and 8 Ni at 2.79 Å", "B": "4 Ni at 1.93 Å and 2 Ir at 2.01 Å [BNi₄Ir₂ octahedron]"}, "shortest_distances_of_other_pairs_Å": {"Mg–Mg": 3.87, "Ir–Ir": 3.87}, "lowest_mixture_of_other_formulas": [{"formula": "Mg2Ni21B6", "space_group": "Fm-3m", "share_of_atoms": 0.552, "formation_energy_eV_per_atom": -0.269, "structure_is_from": "Alexandria"}, {"formula": "Mg2Ir2B", "space_group": "Immm", "share_of_atoms": 0.328, "formation_energy_eV_per_atom": -0.568, "structure_is_by_analogy": true}, {"formula": "Mg6Ir11B6", "space_group": "Pmmm", "share_of_atoms": 0.077, "formation_energy_eV_per_atom": -0.522, "structure_is_by_analogy": true}, {"formula": "MgIr3", "space_group": "Imm2", "share_of_atoms": 0.043, "formation_energy_eV_per_atom": -0.28, "structure_is_by_analogy": true}], "energy_above_that_mixture_meV_per_atom": 56}, "notes_on_the_results": {"notes": ["The formation energy is relative to hcp Mg, ferromagnetic fcc Ni, fcc Ir and α-rhombohedral B.", "No lower state came from starting with parallel spins.", "It has no gap, as the valence and conduction bands overlap, by at least 0.42 eV.", "With spin–orbit coupling it has no gap, as the valence and conduction bands overlap by at least 0.37 eV. Without it there is none, as they overlap by at least 0.42 eV. The two overlaps come from different k-points, so a change in them needn't all be the coupling's."]}, "run_times": {"relaxation_and_ground_state": ["The learned potential PET-OMat, first guess at the structure, which DFT may not use (5 atoms): 11 s on 4 vCPUs (AMD EPYC).", "r²SCAN single point, 5 runs (5 atoms): from 6 s (150 k-points, spin-polarised) to 10 s (1,452 k-points) on 4 vCPUs (AMD EPYC), summing to 38 s.", "r²SCAN relaxation (5 atoms, 588 k-points, 5 steps): 11 s on 4 vCPUs (AMD EPYC).", "r²SCAN single point with band energies, 2 runs (5 atoms, 686 k-points): 7 s (bands at 12 k-points) and 13 s (bands at 307 k-points) on 4 vCPUs (AMD EPYC).", "r²SCAN single point with band energies (5 atoms, 686 k-points, bands at 1,008 k-points): 7 s on 16 vCPUs (AMD EPYC).", "r²SCAN single point with density of states (5 atoms, 384 k-points, 3,072-point k-mesh for the density of states): 11 s on 4 vCPUs (AMD EPYC).", "r²SCAN+SOC single point with density of states (5 atoms, 384 k-points, 3,072-point k-mesh for the density of states): 13 s on 16 vCPUs (AMD EPYC).", "r²SCAN+SOC single point with band energies (5 atoms, 384 k-points, bands at 11 k-points): 15 s on 4 vCPUs (AMD EPYC).", "Together these used 12 vCPU-minutes."]}}